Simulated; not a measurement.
{"material": "amorphous Al₀.₈Pr₀.₂O₁.₅ on Si", "family": "amorphous insulators on silicon, germanium and other cubic channels", "design": {"channel": "Si", "host": "Al", "guest": "Pr", "share": 0.2, "nitrogen": 0}, "what": "one periodic stack of amorphous Al₀.₈Pr₀.₂O₁.₅ and Si(001), with two interfaces", "formula": "Al40Pr10O91Si88", "method": "A stack is periodic, with two abrupt interfaces on Si(001), and has no native oxide, interlayer, hydrogen or fixed charge. The insulator has just enough extra anions to take the electrons of the faces' cut bonds. The insulator was melted and quenched between the faces by the learned potential PET-MAD, with every mass set to 25 u, under restraints that keep the channel whole, its back bonds free of anions, the anions apart and the film unpolarised. Then r²SCAN relaxed it for up to about eight steps at one k-point, with the channel's inner planes held, and lined up the two sides by the potentials at their atoms. The insulator's edges are medians over 6 cells of the glass alone, which PET-MAD quenched and r²SCAN relaxed. They are from PBE0 with 1/ε∞ of exact exchange, in one snapshot of PET-MAD's zero-point and 300 K vibrations. The channel's edges are HSE06's at r²SCAN's lattice, with the valence edge raised as spin–orbit coupling raises r²SCAN's. The code is our DFT code, but for the channel's lattice and spin–orbit shift and the glass's ε∞, which are VASP's.", "check_against_measurements": {"summary": "This method failed its check, against internal photoemission from one group on 12 channels and photoemission from seven groups on silicon. Between channels, a change in the insulator's conduction edge over the channel's valence edge was 0.68 eV off (root mean square), where 0.5 was allowed and predicting no change gives 0.70. A change of insulator was 0.69 eV off for electrons, against 0.64, and 0.87 for holes, against 0.92. Without silica, both were about twice as far off as predicting no change. Against internal photoemission, the conduction edges of insulators other than silica lay 0.5 eV too low on silicon, on average, and 0.5 eV too high on germanium. Barriers for holes were 0.7 eV too high on average, and Al₂O₃'s and HfO₂'s on silicon 0.9 to 2.3 eV too high. Nine of the alloy channels weren't compared, SiGe among them. The channel's gap, which the barrier for electrons subtracts, is unchecked, as are the density, the permittivity and the bonds.", "properties": {}}, "known_limit": "Where our DFT code holds a lanthanide's 4f shell in the core, it uses pslibrary's PAW files with an added f projector. That projector was set by agreement with VASP, so a repeat in VASP isn't wholly independent.", "caveats": ["The potential feels no long-range field, and it sets where the ions near the interface end up, and so the interface's dipole. Melting eight pairs again in r²SCAN moved their mean barriers by up to 0.7 eV, and the standard errors leave that out.", "A stack has a gap if r²SCAN gives it over 0.3 eV at its one k-point. The others are averaged in, and the mean is unsound if they are the majority.", "The learned potential treated Pr as La. DFT has Pr with its 4f shell in the core, so the edges leave out any 4f levels.", "By our own rule, a cell is partly crystallised if its cations' strongest Bragg peak is over half a perfect crystal's. Glassy ones have 0.15 to 0.4 of it, and some lie between.", "The hybrid's gaps of these glasses can miss those of real films by about 2 eV either way. Silica's is 9.9 eV against a measured 8.9 (Afanas'ev and Stesmans, 2000)."], "why_null": "On silicon, melts by this potential put the conduction edges of Al₂O₃, AlN and ZrO₂ 0.9 to 1.7 eV below those from internal photoemission, so such melts' barriers are left null where the cations are mostly Al or mostly Zr.", "against_photoemission": "This very pair wasn't compared. In the check's Al₂O₃ on Si, the insulator's conduction edge over the channel's valence edge is 1.37 eV below the median of 4 series of measurements (whose values span 0.6 eV), and the barrier for holes is 1.87 eV above the median of 6 series of measurements (whose values span 1.0 eV). This design may miss by another amount.", "this_stack": {"electron_barrier_ev": null, "hole_barrier_ev": null, "r2scan_gap_at_one_k_point_ev": 1.048}, "mean_of_all_stacks": {"electron_barrier_ev": null, "hole_barrier_ev": null, "percent_with_a_gap": 100.0}, "partly_crystallised": false, "strongest_bragg_peak_of_the_cations": 0.173, "mean_atom_of_the_channel_faces": {"bonds_to_insulator_anions": 2.0, "bonds_to_insulator_cations": 0.0, "bonds_along_the_face": 0.0, "share_with_under_four_bonds": 0.0}, "largest_force_left_ev_angstrom": 0.235, "quench_ps": 13.8, "structure_from_learned_potential": {"lattice_angstrom": [[10.88, 0.0, 0.0], [0.0, 10.88, 0.0], [0.0, 0.0, 30.888]], "sites_fractional": [["Si", 0.0296, 0.0215, 0.4393], ["Si", 0.2278, 0.2341, 0.4424], ["Si", 0.0239, 0.5281, 0.4491], ["Si", 0.2523, 0.719, 0.4428], ["Si", 0.5249, 0.0128, 0.4383], ["Si", 0.7255, 0.2259, 0.4372], ["Si", 0.5217, 0.5266, 0.444], ["Si", 0.7249, 0.7393, 0.4455], ["Si", 0.1201, 0.3792, 0.4002], ["Si", 0.3766, 0.1281, 0.399], ["Si", 0.1393, 0.8725, 0.4], ["Si", 0.3831, 0.62, 0.3947], ["Si", 0.6238, 0.3798, 0.3982], ["Si", 0.8785, 0.1233, 0.3962], ["Si", 0.63, 0.8733, 0.3946], ["Si", 0.8747, 0.6283, 0.4035], ["Si", 0.9998, 0.2543, 0.3533], ["Si", 0.2545, 0.0006, 0.3536], ["Si", 0.0015, 0.7516, 0.356], ["Si", 0.2491, 0.4972, 0.3532], ["Si", 0.4988, 0.254, 0.3535], ["Si", 0.7541, 0.9997, 0.3516], ["Si", 0.5007, 0.7516, 0.3516], ["Si", 0.7548, 0.5024, 0.3549], ["Si", 0.125, 0.125, 0.3082], ["Si", 0.375, 0.375, 0.3082], ["Si", 0.125, 0.625, 0.3082], ["Si", 0.375, 0.875, 0.3082], ["Si", 0.625, 0.125, 0.3082], ["Si", 0.875, 0.375, 0.3082], ["Si", 0.625, 0.625, 0.3082], ["Si", 0.875, 0.875, 0.3082], ["Si", 0.0, 0.0, 0.2642], ["Si", 0.25, 0.25, 0.2642], ["Si", 0.0, 0.5, 0.2642], ["Si", 0.25, 0.75, 0.2642], ["Si", 0.5, 0.0, 0.2642], ["Si", 0.75, 0.25, 0.2642], ["Si", 0.5, 0.5, 0.2642], ["Si", 0.75, 0.75, 0.2642], ["Si", 0.125, 0.375, 0.2201], ["Si", 0.375, 0.125, 0.2201], ["Si", 0.125, 0.875, 0.2201], ["Si", 0.375, 0.625, 0.2201], ["Si", 0.625, 0.375, 0.2201], ["Si", 0.875, 0.125, 0.2201], ["Si", 0.625, 0.875, 0.2201], ["Si", 0.875, 0.625, 0.2201], ["Si", 0.0, 0.25, 0.1761], ["Si", 0.25, 0.0, 0.1761], ["Si", 0.0, 0.75, 0.1761], ["Si", 0.25, 0.5, 0.1761], ["Si", 0.5, 0.25, 0.1761], ["Si", 0.75, 0.0, 0.1761], ["Si", 0.5, 0.75, 0.1761], ["Si", 0.75, 0.5, 0.1761], ["Si", 0.125, 0.125, 0.1321], ["Si", 0.375, 0.375, 0.1321], ["Si", 0.125, 0.625, 0.1321], ["Si", 0.375, 0.875, 0.1321], ["Si", 0.625, 0.125, 0.1321], ["Si", 0.875, 0.375, 0.1321], ["Si", 0.625, 0.625, 0.1321], ["Si", 0.875, 0.875, 0.1321], ["Si", 0.9971, 0.0008, 0.0879], ["Si", 0.2528, 0.2511, 0.0866], ["Si", 0.0025, 0.4976, 0.0866], ["Si", 0.2484, 0.7518, 0.0876], ["Si", 0.4979, 0.0022, 0.0866], ["Si", 0.7523, 0.2475, 0.0875], ["Si", 0.4971, 0.5033, 0.0905], ["Si", 0.7503, 0.7488, 0.0894], ["Si", 0.1357, 0.3825, 0.0411], ["Si", 0.3744, 0.1245, 0.04], ["Si", 0.1195, 0.873, 0.0438], ["Si", 0.3796, 0.6301, 0.0455], ["Si", 0.6185, 0.3747, 0.0489], ["Si", 0.8767, 0.1257, 0.0415], ["Si", 0.6289, 0.8758, 0.0458], ["Si", 0.8683, 0.6196, 0.0449], ["Si", 0.0274, 0.2354, 0.0013], ["Si", 0.2228, 0.0156, 0.9993], ["Si", 0.9721, 0.7616, 0.0022], ["Si", 0.2865, 0.4936, 0.9968], ["Si", 0.486, 0.2773, 0.0004], ["Si", 0.7689, 0.9736, 0.0001], ["Si", 0.5243, 0.7357, 0.0025], ["Si", 0.7186, 0.5123, 0.004], ["O", 0.5156, 0.2499, 0.6346], ["Al", 0.5707, 0.869, 0.6124], ["O", 0.1087, 0.2511, 0.8914], ["O", 0.0541, 0.1344, 0.6562], ["Al", 0.8583, 0.9221, 0.5151], ["O", 0.8744, 0.87, 0.9898], ["Al", 0.6901, 0.6048, 0.7816], ["O", 0.7775, 0.0617, 0.5343], ["O", 0.6417, 0.7319, 0.631], ["Al", 0.8113, 0.3238, 0.6875], ["O", 0.7597, 0.4424, 0.9598], ["Al", 0.4571, 0.8166, 0.5173], ["O", 0.5958, 0.191, 0.5491], ["O", 0.8607, 0.6172, 0.6786], ["O", 0.915, 0.9007, 0.5676], ["O", 0.4542, 0.4705, 0.4861], ["Al", 0.0651, 0.5608, 0.5459], ["O", 0.1536, 0.9667, 0.5996], ["O", 0.723, 0.7606, 0.7995], ["Al", 0.3078, 0.9645, 0.5859], ["O", 0.9136, 0.9229, 0.7877], ["Al", 0.0219, 0.8026, 0.8108], ["Pr", 0.88, 0.578, 0.9014], ["O", 0.9713, 0.5266, 0.5955], ["O", 0.9684, 0.3517, 0.6916], ["Al", 0.5978, 0.3717, 0.7508], ["Al", 0.5939, 0.6164, 0.5855], ["Al", 0.6339, 0.0337, 0.559], ["O", 0.8218, 0.1902, 0.8138], ["Al", 0.9421, 0.0882, 0.7923], ["O", 0.3785, 0.3624, 0.5688], ["O", 0.2703, 0.9452, 0.9563], ["Pr", 0.6094, 0.0807, 0.7012], ["Al", 0.4846, 0.7199, 0.7281], ["O", 0.5082, 0.8657, 0.7044], ["Al", 0.8678, 0.3602, 0.8144], ["O", 0.9116, 0.3806, 0.8698], ["Pr", 0.2516, 0.2078, 0.6427], ["O", 0.6167, 0.6384, 0.46], ["O", 0.3221, 0.8538, 0.5483], ["O", 0.9643, 0.1083, 0.738], ["Al", 0.9437, 0.258, 0.9078], ["O", 0.993, 0.5018, 0.5003], ["O", 0.1861, 0.823, 0.825], ["O", 0.5181, 0.408, 0.7025], ["O", 0.184, 0.9741, 0.7562], ["Al", 0.3714, 0.9139, 0.6803], ["O", 0.4791, 0.7884, 0.9562], ["O", 0.1101, 0.7171, 0.5542], ["Pr", 0.8857, 0.0857, 0.613], ["Al", 0.3316, 0.4142, 0.5151], ["Al", 0.733, 0.7154, 0.6818], ["O", 0.7041, 0.7102, 0.8882], ["O", 0.6811, 0.0099, 0.7715], ["O", 0.7868, 0.8551, 0.7069], ["O", 0.9318, 0.7756, 0.857], ["O", 0.3845, 0.3822, 0.9865], ["Al", 0.2708, 0.1032, 0.7414], ["Al", 0.0555, 0.8435, 0.5854], ["O", 0.0261, 0.7247, 0.7618], ["Al", 0.4034, 0.481, 0.8029], ["O", 0.6169, 0.4417, 0.8916], ["Al", 0.9869, 0.6269, 0.6429], ["O", 0.3832, 0.6304, 0.6947], ["O", 0.3617, 0.1146, 0.5829], ["O", 0.2671, 0.2935, 0.4884], ["O", 0.7206, 0.5387, 0.5681], ["Al", 0.8212, 0.4422, 0.5931], ["O", 0.1281, 0.127, 0.4542], ["O", 0.6609, 0.0065, 0.6169], ["O", 0.2487, 0.0202, 0.8731], ["O", 0.0144, 0.3635, 0.79], ["O", 0.5471, 0.1225, 0.8479], ["O", 0.3295, 0.7207, 0.4888], ["Pr", 0.998, 0.5236, 0.7403], ["O", 0.5702, 0.8892, 0.5549], ["O", 0.5436, 0.2292, 0.7671], ["O", 0.5615, 0.2432, 0.9567], ["O", 0.7515, 0.3636, 0.7378], ["O", 0.3648, 0.07, 0.6955], ["O", 0.1141, 0.5979, 0.6777], ["O", 0.6272, 0.1179, 0.4538], ["Al", 0.2819, 0.6925, 0.5497], ["O", 0.9592, 0.0787, 0.9065], ["Al", 0.2159, 0.9936, 0.8149], ["O", 0.2744, 0.5685, 0.9514], ["O", 0.3324, 0.1044, 0.7942], ["Al", 0.6859, 0.09, 0.8216], ["O", 0.1253, 0.1259, 0.9859], ["O", 0.7758, 0.2178, 0.9088], ["O", 0.6175, 0.6191, 0.9866], ["O", 0.4744, 0.6753, 0.5526], ["O", 0.7685, 0.8127, 0.4889], ["O", 0.085, 0.5815, 0.8779], ["O", 0.9772, 0.9667, 0.4835], ["Al", 0.1073, 0.0947, 0.8822], ["Pr", 0.159, 0.4078, 0.8468], ["Al", 0.5772, 0.3924, 0.6487], ["O", 0.338, 0.5836, 0.8411], ["O", 0.3809, 0.3409, 0.8303], ["Al", 0.3512, 0.4924, 0.6054], ["O", 0.9695, 0.3058, 0.9606], ["O", 0.1951, 0.2296, 0.7195], ["O", 0.2998, 0.4177, 0.6543], ["O", 0.1374, 0.627, 0.454], ["Al", 0.7984, 0.0574, 0.9087], ["O", 0.2884, 0.644, 0.61], ["O", 0.2326, 0.5234, 0.5429], ["Al", 0.77, 0.879, 0.7627], ["O", 0.5632, 0.4966, 0.7876], ["O", 0.0708, 0.0721, 0.826], ["O", 0.2387, 0.8286, 0.683], ["O", 0.7133, 0.0018, 0.952], ["Pr", 0.037, 0.8865, 0.7083], ["O", 0.8371, 0.2866, 0.5747], ["O", 0.4173, 0.9075, 0.6262], ["Al", 0.3368, 0.741, 0.8242], ["Al", 0.3643, 0.4698, 0.7045], ["Al", 0.7524, 0.2283, 0.5308], ["Al", 0.0383, 0.2131, 0.7063], ["Pr", 0.1842, 0.7289, 0.9148], ["O", 0.5105, 0.5111, 0.6187], ["O", 0.4251, 0.7376, 0.7787], ["O", 0.74, 0.4077, 0.6448], ["Pr", 0.4428, 0.9727, 0.9114], ["O", 0.7772, 0.2885, 0.4814], ["O", 0.7799, 0.1708, 0.6738], ["O", 0.3106, 0.4651, 0.7569], ["O", 0.0077, 0.7848, 0.636], ["O", 0.6404, 0.6556, 0.7268], ["Pr", 0.5163, 0.6123, 0.905], ["O", 0.8139, 0.5159, 0.8009], ["O", 0.4012, 0.8017, 0.8722], ["O", 0.0101, 0.6973, 0.9565], ["Al", 0.7736, 0.8124, 0.8531], ["Al", 0.2497, 0.6775, 0.6641], ["Al", 0.6708, 0.3312, 0.927], ["O", 0.7458, 0.9757, 0.8611], ["Al", 0.4483, 0.2043, 0.8135], ["Al", 0.4696, 0.232, 0.5804], ["O", 0.4797, 0.9349, 0.4795]]}, "structure_after_r2scan": {"lattice_angstrom": [[10.88, 0.0, 0.0], [0.0, 10.88, 0.0], [0.0, 0.0, 30.888]], "sites_fractional": [["Si", 0.0261, 0.0215, 0.4392], ["Si", 0.2252, 0.2333, 0.4412], ["Si", 0.0239, 0.5261, 0.4467], ["Si", 0.2503, 0.7192, 0.4414], ["Si", 0.522, 0.0114, 0.4366], ["Si", 0.7234, 0.2238, 0.4351], ["Si", 0.5206, 0.5243, 0.4413], ["Si", 0.7224, 0.7373, 0.4429], ["Si", 0.1191, 0.3777, 0.3991], ["Si", 0.374, 0.1276, 0.3986], ["Si", 0.1368, 0.873, 0.4004], ["Si", 0.3814, 0.6203, 0.3938], ["Si", 0.6231, 0.378, 0.3967], ["Si", 0.8776, 0.122, 0.3956], ["Si", 0.6277, 0.8727, 0.3934], ["Si", 0.8744, 0.6276, 0.4027], ["Si", 0.9989, 0.2527, 0.3525], ["Si", 0.2528, 0.9998, 0.3533], ["Si", 0.0015, 0.7512, 0.3555], ["Si", 0.2483, 0.4967, 0.3526], ["Si", 0.4974, 0.2521, 0.3528], ["Si", 0.7531, 0.9989, 0.351], ["Si", 0.4998, 0.7506, 0.3506], ["Si", 0.7541, 0.5019, 0.3541], ["Si", 0.125, 0.125, 0.3082], ["Si", 0.375, 0.375, 0.3082], ["Si", 0.125, 0.625, 0.3082], ["Si", 0.375, 0.875, 0.3082], ["Si", 0.625, 0.125, 0.3082], ["Si", 0.875, 0.375, 0.3082], ["Si", 0.625, 0.625, 0.3082], ["Si", 0.875, 0.875, 0.3082], ["Si", 0.0, 0.0, 0.2642], ["Si", 0.25, 0.25, 0.2642], ["Si", 0.0, 0.5, 0.2642], ["Si", 0.25, 0.75, 0.2642], ["Si", 0.5, 0.0, 0.2642], ["Si", 0.75, 0.25, 0.2642], ["Si", 0.5, 0.5, 0.2642], ["Si", 0.75, 0.75, 0.2642], ["Si", 0.125, 0.375, 0.2201], ["Si", 0.375, 0.125, 0.2201], ["Si", 0.125, 0.875, 0.2201], ["Si", 0.375, 0.625, 0.2201], ["Si", 0.625, 0.375, 0.2201], ["Si", 0.875, 0.125, 0.2201], ["Si", 0.625, 0.875, 0.2201], ["Si", 0.875, 0.625, 0.2201], ["Si", 0.0, 0.25, 0.1761], ["Si", 0.25, 0.0, 0.1761], ["Si", 0.0, 0.75, 0.1761], ["Si", 0.25, 0.5, 0.1761], ["Si", 0.5, 0.25, 0.1761], ["Si", 0.75, 0.0, 0.1761], ["Si", 0.5, 0.75, 0.1761], ["Si", 0.75, 0.5, 0.1761], ["Si", 0.125, 0.125, 0.1321], ["Si", 0.375, 0.375, 0.1321], ["Si", 0.125, 0.625, 0.1321], ["Si", 0.375, 0.875, 0.1321], ["Si", 0.625, 0.125, 0.1321], ["Si", 0.875, 0.375, 0.1321], ["Si", 0.625, 0.625, 0.1321], ["Si", 0.875, 0.875, 0.1321], ["Si", 0.9948, 0.0023, 0.088], ["Si", 0.2509, 0.2532, 0.0862], ["Si", 0.0013, 0.498, 0.0857], ["Si", 0.2477, 0.752, 0.0877], ["Si", 0.4973, 0.0021, 0.0868], ["Si", 0.7515, 0.2478, 0.0872], ["Si", 0.4975, 0.5026, 0.0898], ["Si", 0.7504, 0.7473, 0.0889], ["Si", 0.1339, 0.3834, 0.0391], ["Si", 0.3712, 0.1234, 0.0402], ["Si", 0.117, 0.8741, 0.0445], ["Si", 0.3779, 0.6301, 0.045], ["Si", 0.6164, 0.3714, 0.0473], ["Si", 0.8736, 0.1253, 0.0404], ["Si", 0.6271, 0.8743, 0.0457], ["Si", 0.8651, 0.6171, 0.0425], ["Si", 0.0238, 0.235, 0.9999], ["Si", 0.2175, 0.0167, 0.9997], ["Si", 0.97, 0.766, 0.0026], ["Si", 0.2893, 0.4935, 0.9955], ["Si", 0.4815, 0.2725, 0.9993], ["Si", 0.7644, 0.9716, 0.9994], ["Si", 0.5222, 0.7354, 0.0022], ["Si", 0.7113, 0.5087, 0.0009], ["O", 0.5102, 0.2518, 0.6332], ["Al", 0.5514, 0.8653, 0.6135], ["O", 0.094, 0.246, 0.8893], ["O", 0.077, 0.1528, 0.6508], ["Al", 0.849, 0.9188, 0.5137], ["O", 0.8718, 0.8712, 0.9867], ["Al", 0.6846, 0.5886, 0.7766], ["O", 0.7738, 0.0597, 0.5353], ["O", 0.6347, 0.7301, 0.6293], ["Al", 0.8106, 0.2983, 0.6769], ["O", 0.7445, 0.4422, 0.9543], ["Al", 0.4521, 0.8218, 0.5171], ["O", 0.5925, 0.1862, 0.5506], ["O", 0.8568, 0.6139, 0.6769], ["O", 0.9044, 0.8922, 0.5661], ["O", 0.4536, 0.4694, 0.4839], ["Al", 0.0645, 0.5571, 0.5434], ["O", 0.1314, 0.9674, 0.5924], ["O", 0.7233, 0.7415, 0.7983], ["Al", 0.2905, 0.9707, 0.5843], ["O", 0.9126, 0.9088, 0.7859], ["Al", 0.0186, 0.7879, 0.8114], ["Pr", 0.8901, 0.5809, 0.9079], ["O", 0.9709, 0.5229, 0.5936], ["O", 0.9555, 0.3402, 0.6951], ["Al", 0.5823, 0.3502, 0.7457], ["Al", 0.5914, 0.6178, 0.5835], ["Al", 0.6364, 0.0319, 0.5647], ["O", 0.821, 0.1828, 0.8108], ["Al", 0.9387, 0.0754, 0.7892], ["O", 0.3805, 0.3662, 0.5666], ["O", 0.2677, 0.9425, 0.9574], ["Pr", 0.6399, 0.0695, 0.6958], ["Al", 0.4829, 0.7236, 0.7267], ["O", 0.5091, 0.8627, 0.6993], ["Al", 0.8711, 0.3525, 0.8147], ["O", 0.8974, 0.3855, 0.8702], ["Pr", 0.279, 0.2159, 0.6512], ["O", 0.6163, 0.6349, 0.4569], ["O", 0.3154, 0.8581, 0.5476], ["O", 0.9612, 0.0917, 0.7338], ["Al", 0.931, 0.2563, 0.9069], ["O", 0.993, 0.4973, 0.498], ["O", 0.1823, 0.8113, 0.8255], ["O", 0.5076, 0.414, 0.7], ["O", 0.1777, 0.9653, 0.7573], ["Al", 0.3669, 0.9163, 0.6807], ["O", 0.4782, 0.7909, 0.9557], ["O", 0.1052, 0.7139, 0.5507], ["Pr", 0.934, 0.0959, 0.5991], ["Al", 0.3315, 0.4145, 0.5132], ["Al", 0.7282, 0.7119, 0.6794], ["O", 0.7043, 0.6919, 0.8879], ["O", 0.6828, 0.9999, 0.7711], ["O", 0.7825, 0.85, 0.7062], ["O", 0.9256, 0.7625, 0.8565], ["O", 0.3841, 0.3801, 0.9839], ["Al", 0.2677, 0.0958, 0.7451], ["Al", 0.0444, 0.8333, 0.5826], ["O", 0.0225, 0.71, 0.7623], ["Al", 0.3997, 0.4688, 0.8013], ["O", 0.5821, 0.423, 0.8886], ["Al", 0.9839, 0.6209, 0.6419], ["O", 0.3768, 0.6396, 0.6935], ["O", 0.3448, 0.1218, 0.584], ["O", 0.2655, 0.2936, 0.487], ["O", 0.7195, 0.5433, 0.5657], ["Al", 0.8195, 0.4421, 0.5882], ["O", 0.1244, 0.1276, 0.454], ["O", 0.6397, 0.0006, 0.6216], ["O", 0.2337, 0.0078, 0.8755], ["O", 0.0219, 0.3635, 0.7941], ["O", 0.5441, 0.1139, 0.8479], ["O", 0.3257, 0.7232, 0.488], ["Pr", 0.0106, 0.5088, 0.7392], ["O", 0.5624, 0.8932, 0.556], ["O", 0.517, 0.221, 0.7672], ["O", 0.5523, 0.2312, 0.9551], ["O", 0.7034, 0.2833, 0.7179], ["O", 0.3659, 0.0676, 0.6999], ["O", 0.1127, 0.5951, 0.6768], ["O", 0.625, 0.1163, 0.4517], ["Al", 0.2783, 0.6951, 0.5478], ["O", 0.948, 0.0737, 0.9068], ["Al", 0.2063, 0.9823, 0.8168], ["O", 0.2847, 0.5699, 0.9492], ["O", 0.3226, 0.0912, 0.7989], ["Al", 0.6823, 0.0804, 0.821], ["O", 0.122, 0.1262, 0.9831], ["O", 0.7643, 0.2124, 0.9055], ["O", 0.6098, 0.6164, 0.9841], ["O", 0.4697, 0.6785, 0.5518], ["O", 0.7628, 0.81, 0.4868], ["O", 0.0887, 0.5838, 0.8795], ["O", 0.9694, 0.9706, 0.4837], ["Al", 0.0946, 0.0885, 0.8824], ["Pr", 0.1609, 0.4071, 0.8505], ["Al", 0.5754, 0.3936, 0.6476], ["O", 0.3448, 0.5773, 0.8393], ["O", 0.3646, 0.3324, 0.8293], ["Al", 0.3493, 0.4961, 0.6029], ["O", 0.9611, 0.3053, 0.9594], ["O", 0.1884, 0.2214, 0.7235], ["O", 0.2963, 0.4272, 0.6532], ["O", 0.1373, 0.6249, 0.4526], ["Al", 0.7885, 0.0512, 0.908], ["O", 0.2843, 0.6474, 0.6082], ["O", 0.2321, 0.5233, 0.5415], ["Al", 0.7661, 0.8653, 0.7627], ["O", 0.5584, 0.4805, 0.783], ["O", 0.0609, 0.0618, 0.8259], ["O", 0.2305, 0.8333, 0.682], ["O", 0.7025, 0.9974, 0.9514], ["Pr", 0.0313, 0.8719, 0.7102], ["O", 0.8419, 0.289, 0.5689], ["O", 0.3975, 0.9111, 0.6253], ["Al", 0.3382, 0.7349, 0.8236], ["Al", 0.3592, 0.4811, 0.7033], ["Al", 0.7451, 0.2244, 0.5291], ["Al", 0.0372, 0.202, 0.7033], ["Pr", 0.1921, 0.7366, 0.9161], ["O", 0.5093, 0.5118, 0.6168], ["O", 0.4263, 0.7437, 0.7778], ["O", 0.739, 0.3995, 0.6395], ["Pr", 0.4393, 0.9701, 0.9133], ["O", 0.7722, 0.2852, 0.4799], ["O", 0.8139, 0.1471, 0.6578], ["O", 0.3021, 0.4688, 0.7553], ["O", 0.0106, 0.7776, 0.6346], ["O", 0.6349, 0.6517, 0.7242], ["Pr", 0.5103, 0.6064, 0.9057], ["O", 0.8052, 0.4808, 0.7839], ["O", 0.3968, 0.7959, 0.8726], ["O", 0.0163, 0.7046, 0.9568], ["Al", 0.7678, 0.7974, 0.8529], ["Al", 0.2433, 0.683, 0.6618], ["Al", 0.6546, 0.3241, 0.9236], ["O", 0.7416, 0.9635, 0.86], ["Al", 0.4381, 0.1951, 0.8155], ["Al", 0.462, 0.2309, 0.5788], ["O", 0.476, 0.9338, 0.4778]]}, "definitions": "The barrier for holes is the channel's valence edge less the insulator's, and that for electrons is the insulator's conduction edge less the channel's. By our own rule, the glass's valence edge passes over one filled level for every 20 anions, which in oxides usually puts it 0.2 to 0.7 eV under the highest, and with nitrogen can put it further. Its conduction edge passes over up to as many empty levels that are spread over fewer than ten atoms.", "run_times": ["r²SCAN and HSE06 on the channel's crystal in our DFT code (8 atoms): 26 s on 16 vCPUs (Intel Xeon).", "melt, quench and vibrations of the glass with PET-MAD, 6 runs (115 atoms): 1,001 to 2,831 s each on 4 vCPUs (AMD EPYC, Intel Xeon).", "r²SCAN relaxation of the glass in our DFT code, 6 runs (115 atoms): 110 to 371 s each on 16 vCPUs (AMD EPYC, Intel Xeon).", "levels of the glass in our DFT code, once with HSE06 and twice with dielectric-dependent PBE0, 6 runs (115 atoms): 184 to 453 s each on 16 vCPUs (AMD EPYC, Intel Xeon).", "melt and quench of the insulator on the channel with PET-MAD, 10 runs (229 atoms): 848 to 2,642 s each on 16 vCPUs (AMD EPYC).", "r²SCAN relaxation of the stack in our DFT code, 10 runs (229 atoms): 116 to 246 s each on 16 vCPUs (AMD EPYC, Intel Xeon)."]}